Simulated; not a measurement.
{"formula": "ZnO", "space_group": "P3m1", "property": "electric field gradients and quadrupole couplings", "method": {"name": "r²SCAN", "program": "dft", "known_error": "In our tests on 74 crystals, 83 quadrupole couplings of various elements lay typically 10% from the measured ones, and within 25% four times in five, though small ones can be far off."}, "notes": ["The gradients are for atoms at rest. Vzz is the tensor's principal value of largest size. A coupling is the size of eQVzz/h, for the isotope's tabulated quadrupole moment Q (Stone, IAEA, INDC(NDS)-0833, 2021). A site's number counts its element's sites in the structure's order.", "The remaining notes are on the crystal's structure and ground state.", "The gap of an oxide of Zn, Cd, In or tetravalent Sn in r²SCAN is often half the real one."], "caution": "The crystal's structure or ground state is in some doubt; see the notes after the results.", "values": {"sites": {"Zn1": {"Vzz_1e21_V_per_m2": 0.22, "asymmetry": 0.0, "Vzz_axis": "along c (towards a neighbouring O)", "isotope": "67Zn", "quadrupole_coupling_size_MHz": 0.644, "highest_NQR_line_MHz": 0.193}, "Zn2": {"Vzz_1e21_V_per_m2": 0.088, "asymmetry": 0.0, "Vzz_axis": "along c (towards a neighbouring O)", "isotope": "67Zn", "quadrupole_coupling_size_MHz": 0.26, "highest_NQR_line_MHz": 0.078}, "Zn3": {"Vzz_1e21_V_per_m2": 0.035, "asymmetry": 0.0, "Vzz_axis": "along c (towards a neighbouring O)", "isotope": "67Zn", "quadrupole_coupling_size_MHz": 0.103, "highest_NQR_line_MHz": 0.031}, "Zn4": {"Vzz_1e21_V_per_m2": 0.27, "asymmetry": 0.0, "Vzz_axis": "along c (towards a neighbouring O)", "isotope": "67Zn", "quadrupole_coupling_size_MHz": 0.79, "highest_NQR_line_MHz": 0.237}, "Zn5": {"Vzz_1e21_V_per_m2": 0.24, "asymmetry": 0.0, "Vzz_axis": "along c (towards a neighbouring O)", "isotope": "67Zn", "quadrupole_coupling_size_MHz": 0.719, "highest_NQR_line_MHz": 0.216}, "O1": {"Vzz_1e21_V_per_m2": 0.105, "asymmetry": 0.0, "isotope": "17O", "quadrupole_coupling_size_MHz": 0.065, "highest_NQR_line_MHz": 0.02}, "O2": {"Vzz_1e21_V_per_m2": -0.142, "asymmetry": 0.0, "isotope": "17O", "quadrupole_coupling_size_MHz": 0.088, "highest_NQR_line_MHz": 0.026}, "O3": {"Vzz_1e21_V_per_m2": -0.019, "asymmetry": 0.0, "isotope": "17O", "quadrupole_coupling_size_MHz": 0.012, "highest_NQR_line_MHz": 0.004}, "O4": {"Vzz_1e21_V_per_m2": -0.023, "asymmetry": 0.0, "isotope": "17O", "quadrupole_coupling_size_MHz": 0.014, "highest_NQR_line_MHz": 0.004}, "O5": {"Vzz_1e21_V_per_m2": -0.144, "asymmetry": 0.0, "isotope": "17O", "quadrupole_coupling_size_MHz": 0.089, "highest_NQR_line_MHz": 0.027}}}, "structure": {"cell": {"a": 3.225, "c": 13.102}, "sites": [["Zn", "1a", 0, 0, 0], ["Zn", "1a", 0, 0, 0.3995], ["Zn", "1b", "1/3", "2/3", 0.1998], ["Zn", "1b", "1/3", "2/3", 0.5996], ["Zn", "1c", "2/3", "1/3", 0.7998], ["O", "1a", 0, 0, 0.2491], ["O", "1a", 0, 0, 0.8492], ["O", "1b", "1/3", "2/3", 0.0494], ["O", "1b", "1/3", "2/3", 0.4488], ["O", "1c", "2/3", "1/3", 0.649]], "relaxed_in": "r²SCAN", "starting_structure": "a calculated one from the Open Quantum Materials Database"}, "ground_state": {"method": "r²SCAN", "program": "dft", "energy_above_hull_meV_per_atom": 6, "magnetic_order": "none"}, "notes_on_the_results": {"notes": ["The remaining notes are on the crystal's structure and ground state.", "The crystal lies 6 meV per atom above another structure of this formula, a measured one (COD 2300450) in space group P6_3mc."]}, "run_times": {"this_property": ["r²SCAN single point with electric field gradients (10 atoms, 432 k-points): 16 s on 4 vCPUs (AMD EPYC)."]}}